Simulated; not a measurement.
{"formula": "Ba2Mg5Zn12", "space_group": "R-3m", "property": "electric field gradients and quadrupole couplings", "method": {"name": "r²SCAN", "program": "dft", "known_error": "In our tests on 74 crystals, 83 quadrupole couplings of various elements lay typically 10% from the measured ones, and within 25% four times in five, though small ones can be far off."}, "notes": ["The gradients are for atoms at rest. Vzz is the tensor's principal value of largest size. A coupling is the size of eQVzz/h, for the isotope's tabulated quadrupole moment Q (Stone, IAEA, INDC(NDS)-0833, 2021). A site's number counts its element's sites in the structure's order."], "values": {"sites": {"Ba": {"Vzz_1e21_V_per_m2": null}, "Mg1": {"Vzz_1e21_V_per_m2": null}, "Mg2": {"Vzz_1e21_V_per_m2": -0.61, "asymmetry": 0.31, "isotope": "25Mg", "quadrupole_coupling_size_MHz": 2.93, "highest_NQR_line_MHz": 0.862}, "Zn1": {"Vzz_1e21_V_per_m2": -3.67, "asymmetry": 0.34, "Vzz_axis": "at 32° to its shortest bond (to Zn)", "isotope": "67Zn", "quadrupole_coupling_size_MHz": 10.8, "highest_NQR_line_MHz": 3.18}, "Zn2": {"Vzz_1e21_V_per_m2": 2.15, "asymmetry": 0.28, "Vzz_axis": "at 89° to its shortest bond (to Zn)", "isotope": "67Zn", "quadrupole_coupling_size_MHz": 6.35, "highest_NQR_line_MHz": 1.88}}}, "structure": {"cell": {"a": 9.552, "c": 14.279}, "sites": [["Ba", "6c", 0, 0, 0.3444], ["Mg", "6c", 0, 0, 0.0994], ["Mg", "9d", 0.5, 0, 0.5], ["Zn", "18f", 0.2757, 0, 0], ["Zn", "18h", 0.1621, 0.8379, 0.4948]], "relaxed_in": "r²SCAN", "starting_structure": "a calculated one from the Alexandria database"}, "ground_state": {"method": "r²SCAN", "program": "dft", "energy_above_hull_meV_per_atom": 77, "magnetic_order": "none"}, "notes_on_the_results": {"notes": ["In 10²¹ V/m², Vzz comes out as −0.25 (asymmetry 0.00) at Ba and +0.14 (asymmetry 0.00) at Mg1. That isn't given as a value, since it changes much with the k-points.", "At Mg2, a coarser mesh of k-points may change the gradient by up to a quarter, or by 0.04 × 10²¹ V/m² where it is small."]}, "run_times": {"this_property": ["r²SCAN single point with electric field gradients, 2 runs (19 atoms): 14 s (256 k-points) and 24 s (9×9×9 k-mesh) on 16 vCPUs (Intel Xeon)."]}}